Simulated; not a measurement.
{"formula": "YAg2BiS4", "space_group": "P2/m", "property": "Bader charges", "method": {"name": "r²SCAN, with Bader's analysis of the density", "program": "our DFT code", "known_error": "In our tests on over 100 crystals, our DFT code's and VASP's mean charges of an element differed by 0.01 e in the median, and by about 0.3 e at most, in perchlorates, where our DFT code's match a calculation with all the electrons."}, "notes": ["Sites are numbered by element in the order of the structure's list, and are given only where an element's atoms differ by 0.05 e or more.", "A Bader charge is not an oxidation state: in a salt it's usually smaller, and in an alloy it also counts how the atoms share the space.", "Our own script averages the atoms' charges, and gives any maximum of the density on a bond between two like atoms of a non-metal or metalloid to those atoms.", "The values leave out spin–orbit coupling.", "The remaining notes are on the crystal's structure and ground state.", "r²SCAN puts Cu's and Ag's filled d levels too high, so such a compound's gap is typically 0.6 to 1.1 eV too narrow, and can close.", "With spin–orbit coupling a gap in r²SCAN is usually too narrow, so it needn't be nearer the real one than the gap without."], "values": {"mean_charges_e": {"Ag": 0.5, "Y": 2.03, "Bi": 1.35, "S": -1.1}, "charges_of_unlike_sites_e": {"S1": -1.16, "S2": -1.04}, "mean_basin_volumes_Å3": {"Ag": 19.0, "Y": 14.5, "Bi": 21.2, "S": 25.3}}, "structure": {"cell": {"a": 6.665, "b": 4.013, "c": 6.997, "beta": 110.72}, "sites": [["Ag", "1a", 0, 0, 0], ["Ag", "1f", 0, 0.5, 0.5], ["Y", "1e", 0.5, 0.5, 0], ["Bi", "1g", 0.5, 0, 0.5], ["S", "2m", 0.2561, 0, 0.756], ["S", "2n", 0.2485, 0.5, 0.2413]], "relaxed_in": "r²SCAN", "starting_structure": "a calculated one from the Alexandria database"}, "ground_state": {"method": "r²SCAN", "program": "our DFT code", "energy_above_hull_meV_per_atom": 26, "magnetic_order": "none"}, "run_times": {"this_property": ["Our DFT code, r²SCAN single point with Bader charges (8 atoms, 240 k-points): 12 s on 4 vCPUs (AMD EPYC)."]}}